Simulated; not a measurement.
{"formula": "CsF5", "space_group": "P6_3/mmc", "property": "Bader charges", "method": {"name": "r²SCAN, with Bader's analysis of the density", "program": "our DFT code", "known_error": "In our tests on over 100 crystals, our DFT code's and VASP's mean charges of an element differed by 0.01 e in the median, and by about 0.3 e at most, in perchlorates, where our DFT code's match a calculation with all the electrons."}, "notes": ["Sites are numbered by element in the order of the structure's list, and are given only where an element's atoms differ by 0.05 e or more.", "A Bader charge is not an oxidation state: in a salt it's usually smaller, and in an alloy it also counts how the atoms share the space.", "Our own script averages the atoms' charges, and gives any maximum of the density on a bond between two like atoms of a non-metal or metalloid to those atoms.", "The remaining notes are on the crystal's structure and ground state.", "DFT overbinds the F₃⁻ ion. In our test of the free ion, F⁻ and F₂ bind by 1.03 eV in CCSD(T), but by 1.76 in r²SCAN and 1.24 in HSE06. So a crystal that holds it can seem more stable than it is, by about that difference for each ion. In our tests on three salts of Br₃⁻ and I₃⁻, which are measured from the solid halogens, r²SCAN and HSE06 differed by under 0.1 eV, against 0.6 to 0.7 for those of F₃⁻.", "The gap of a halide in r²SCAN is typically 25 to 35% too narrow, by our tests."], "values": {"mean_charges_e": {"Cs": 0.97, "F": -0.19}, "charges_of_unlike_sites_e": {"F1": -0.13, "F2": -0.01, "F3": -0.41}, "mean_basin_volumes_Å3": {"Cs": 34.6, "F": 15.8}}, "structure": {"cell": {"a": 5.454, "c": 9.145}, "sites": [["Cs", "2c", "1/3", "2/3", 0.25], ["F", "2d", "1/3", "2/3", 0.75], ["F", "4e", 0, 0, 0.1733], ["F", "4f", "1/3", "2/3", 0.5629]], "relaxed_in": "r²SCAN", "starting_structure": "a calculated one from the Alexandria database"}, "ground_state": {"method": "r²SCAN", "program": "our DFT code", "energy_above_hull_meV_per_atom": 59, "magnetic_order": "none"}, "notes_on_the_results": {"notes": ["The basins leave out 4% of the cell, where the density is under 0.001 electrons per bohr³.", "The remaining notes are on the crystal's structure and ground state.", "The crystal's relaxation began in space group P2_1/m with 12 atoms in the primitive cell, and ended within 0.03 Å of the higher symmetry of space group P6_3/mmc."]}, "run_times": {"this_property": ["Our DFT code, r²SCAN single point with Bader charges (12 atoms, 168 k-points): 26 s on 4 vCPUs (Intel Xeon)."]}}